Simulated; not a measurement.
{"formula": "TlUTe2Cl", "space_group": "P2_1/m", "property": "effective masses", "method": {"name": "r²SCAN+rVV10 without spin–orbit coupling or phonons, as the bare bands' conductivity masses, averaged over each edge's carriers at 300 K", "program": "The DFT code and BoltzTraP2 26.3.1"}, "notes": ["A carrier's mass is the harmonic mean over directions.", "The distance to the next band is the least at one k-point, among the states within 0.1 eV of the edge.", "The moments are held in their order, which a real crystal may have lost at 300 K. Another order, even of nearly the same energy, can halve or double a heavy mass.", "Values are capped at 50 mₑ. A heavier mass is only rough, and the interpolation's noise can make it far too light.", "In reality an actinide's 5f bands are much changed by spin–orbit coupling and by correlation, which are left out, so the figures for any edge that is made of them are only a rough guide.", "Coordinates of k are in the reciprocal axes of the conventional cell.", "The remaining notes are on the crystal's structure and ground state.", "A partly filled 5f shell has several states in r²SCAN, and a calculation can end in one that is up to 0.1 eV per atom above the lowest, with another gap and another ranking of the magnetic orders.", "The ground state's moments on uranium are the spins alone, without the orbital moments that spin–orbit coupling brings. The real moments on uranium, and their order, may be quite different, or they may vanish.", "r²SCAN puts the filled 5f levels of uranium too high and the empty ones too low, so the real gap may be much wider than r²SCAN's. The ground state leaves out spin–orbit coupling, which may narrow or close its gap.", "r²SCAN+rVV10 can choose the wrong magnetic order, or give one to a crystal that really has none."], "caution": "Some of these results are doubtful; see the notes after them.", "structure": {"cell": {"a": 9.025, "b": 4.451, "c": 9.327, "beta": 107.03}, "sites": [["Tl", "2e", 0.2564, 0.25, 0.1915], ["U", "2e", 0.1714, 0.25, 0.6875], ["Te", "2e", 0.8126, 0.25, 0.5419], ["Te", "2e", 0.87, 0.25, 0.1081], ["Cl", "2e", 0.4649, 0.25, 0.8052]], "relaxed_in": "r²SCAN+rVV10", "starting_structure": "a calculated one from the Alexandria database"}, "values": {"electron_mass_mₑ": 5.8, "electron_masses_by_direction_mₑ": {"along b": 3.1, "at 14° from the normal to the ab plane": 7.4, "at 14° from a": 16}, "electron_density_of_states_mass_mₑ": 4.3, "effective_density_of_conduction_states_at_300_K_per_cm3": 2.3e+20, "conduction_bottom_at": "zone-boundary point k = (0, 0.5, 0)", "distance_to_the_next_conduction_band_of_its_spin_eV": 0.16, "hole_mass_mₑ": 1.3, "hole_masses_by_direction_mₑ": {"along b": 0.46, "at 2° from c": 18, "at 2° from the normal to the bc plane": "over 50"}, "hole_density_of_states_mass_mₑ": 3.8, "effective_density_of_valence_states_at_300_K_per_cm3": 1.8e+20, "valence_top_at": "zone-boundary point k = (0, 0, 0.5)", "distance_to_the_next_valence_band_of_its_spin_eV": 0.37}, "ground_state": {"method": "r²SCAN+rVV10", "program": "dft", "energy_above_hull_meV_per_atom": 82, "magnetic_order": "antiferromagnetic"}, "notes_on_the_results": {"notes": ["Those differ slightly, which adds to the error of any difference between the runs, and can by itself fail a check.", "Holes, whose edge lies at the zone-boundary point k = (0, 0, 0.5): 0.46 mₑ along b, 17.5 at 2° from c and 360 at 2° from the normal to the bc plane, with a harmonic mean of 1.34. Their density-of-states mass, with all bands and valleys, is 3.77 mₑ. At the edge's own wavevector, the next band of its spin lies 0.44 eV lower. Among the states within 0.1 eV of the edge, that vertical distance falls to about 0.37 eV.", "The gap of these bands, 0.39 eV, is well under HSE06's, 1.68, so their edges may be other states than the real ones, or have other shapes.", "The remaining notes are on the crystal's structure and ground state.", "The crystal's relaxation moved far from the starting structure."], "on_the_method": {"known_error": "We have no test on magnets or on bands as narrow as its electrons', whose masses depend strongly on the functional, and whose real carriers often hop as small polarons."}}, "run_times": {"this_property": ["r²SCAN+rVV10 single point with band energies (10 atoms, 120 k-points, bands at 48 k-points, spin-polarised): 57 s on 16 vCPUs (Intel Xeon).", "r²SCAN+rVV10 single point with band energies, 2 runs (10 atoms, 120 k-points, bands at 48 k-points, spin-polarised): 4.5 to 6.0 min each on 16 vCPUs.", "r²SCAN+rVV10 single point with band energies, 4 runs (10 atoms, 120 k-points, spin-polarised): from 6.1 min (bands at 213 k-points) to 10 min (bands at 320 k-points) on 32 vCPUs (Intel Xeon), summing to 29 min.", "BoltzTraP2, band interpolation and Boltzmann transport (10 atoms, 10 bands, 475 irreducible k-points): 5 s on 4 vCPUs (AMD EPYC).", "Together these used 19 vCPU-hours."]}}